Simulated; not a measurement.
{"formula": "K3PuO4(OH)2·2H2O", "space_group": "P2_1/c", "property": "magnetic ground state among collinear orders", "method": {"name": "r²SCAN+U (U = 1 eV on Pu)", "program": "dft", "known_error": "Our tests don't give its error for the magnetic order of a compound of Np or Pu, and it can choose the wrong order, or give one to a crystal that really has none."}, "notes": ["The moments are spins alone, and a site's is that within a sphere whose radius is about 0.4 of its atom's shortest bond.", "A label such as O1 counts that element's sites, in the structure's order.", "The values with spin–orbit coupling rest on a further run, with no atom moved and the spins started along c. All the others leave it out.", "The moments on plutonium are the spins alone, without the orbital moment, which opposes the spin and is usually as large or larger. The real moments on plutonium, and their order, may be quite different, or they may vanish.", "With spin–orbit coupling a gap in r²SCAN+U is usually too narrow, so it needn't be nearer the real one than the gap without."], "caution": "Some of these results are doubtful; see the notes after them.", "values": {"magnetic_order": "ferromagnetic", "kind_of_order_is_decided_in_this_method": false, "net_moment_μB_per_formula_unit": 1.0, "magnetisation_T": 0.054, "site_moments_μB": {"Pu": 0.98, "O1": -0.05, "O2": -0.06}, "with_spin_orbit": {"sizes_of_spin_moments_μB": {"Pu": 0.91}, "net_spin_moment_μB_per_formula_unit": 0.95}, "without_it_on_the_same_k_points": {"sizes_of_spin_moments_μB": {"Pu": 0.98}, "net_spin_moment_μB_per_formula_unit": 1.0}}, "structure": {"cell": {"a": 7.77, "b": 8.33, "c": 7.693, "beta": 119.34}, "sites": [["K", "2a", 0, 0, 0], ["K", "4e", 0.4123, 0.1955, 0.4589], ["Pu", "2c", 0, 0, 0.5], ["O", "4e", 0.1329, 0.1944, 0.5782], ["O", "4e", 0.1707, 0.5649, 0.9038], ["O", "4e", 0.2242, 0.6043, 0.32], ["O", "4e", 0.4455, 0.5026, 0.6881], ["H", "4e", 0.1903, 0.7149, 0.3315], ["H", "4e", 0.3626, 0.5404, 0.5474], ["H", "4e", 0.4307, 0.5376, 0.3019]], "relaxed_in": "r²SCAN+U (U = 1 eV on Pu)", "starting_structure": "a calculated one from the Materials Project"}, "ground_state": {"method": "r²SCAN+U", "program": "dft", "energy_above_hull_meV_per_atom": 0}, "notes_on_the_results": {"notes": ["The lowest orders that were compared lie within 1 meV per magnetic atom of each other, so in this method the crystal would order only below about 10 K, if at all, unless other pairs of spins couple more strongly.", "The magnetic order is undecided, since the lowest states are too close to rank with confidence. One of them has opposed spins and no net moment, and the values are for another.", "This is the lowest state found from seven collinear starts. The gap depends on the order: in r²SCAN+U and on the same k-points, another state, with opposed spins and no net moment, has a gap that is 0.08 eV wider.", "The electrons with a U may settle in several states, and this is the lowest that a search found in this cell."]}}